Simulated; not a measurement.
{"series": "Loss of L from WOF4L as a neutral molecule, in the gas", "what_changes": "the ligand L", "about": "These values are gathered from the members' own records, and the series may have further members that aren't given here. A pair of members is compared in the methods that have both. The methods disagree on it if two put it in opposite orders, each by more than any stated margin, and it's otherwise too close to tell if one is within that margin. Signs are counted likewise. A percentage is null where the mean size is within the margin. Agreement between methods doesn't show that they're right.", "quantities": [{"quantity": "the reaction's enthalpy at 298 K, in kJ/mol", "methods_and_checks": ["Single points, in Gaussian bases, on PBE0-D3(BJ) structures, with shared vibrational and spin–orbit terms. CCSD(T) is in a triple-zeta basis, with MP2's correction to quadruple zeta. A member may never have been made. The check that follows covers only the members that are marked as within it. On 25 measured binding enthalpies of neutral ligands (mostly CO on transition metals, and amines and ethers on group 13), ωB97M-V is off by a mean of 13 kJ/mol (12%), and misses the marks that were set beforehand."], "members": [{"member": "WOF4(CO) (L = CO, carbonyl)", "note": "It's within the check.", "ωB97M-V": 30.4, "PBE0-D3(BJ)": 30.2, "r²SCAN-D4": 31.1, "ωB97M(2)": 34.6, "CCSD(T)": 31.6}, {"member": "WOF4(PH3) (L = PH3, phosphine)", "note": "It's within the check.", "ωB97M-V": 42.0, "PBE0-D3(BJ)": 44.3, "r²SCAN-D4": 42.5, "ωB97M(2)": 47.3, "CCSD(T)": 45.3}, {"member": "WOF4(PMe3) (L = PMe3, trimethylphosphine)", "note": "It's within the check.", "ωB97M-V": 91.1, "PBE0-D3(BJ)": 96.1, "r²SCAN-D4": 92.6, "ωB97M(2)": 97.4, "CCSD(T)": 95.0}, {"member": "WOF4(AsH3) (L = AsH3, arsine)", "note": "It's within the check.", "ωB97M-V": 33.4, "PBE0-D3(BJ)": 33.8, "r²SCAN-D4": 31.8, "ωB97M(2)": 39.2, "CCSD(T)": 36.0}, {"member": "WOF4(NH3) (L = NH3, ammine)", "note": "It's within the check.", "ωB97M-V": 104.1, "PBE0-D3(BJ)": 100.3, "r²SCAN-D4": 101.6, "ωB97M(2)": 107.1, "CCSD(T)": 107.5}, {"member": "WOF4(NH2Me) (L = NH2Me, methylamine)", "note": "It's within the check.", "ωB97M-V": 116.1, "PBE0-D3(BJ)": 110.9, "r²SCAN-D4": 112.6, "ωB97M(2)": 120.5, "CCSD(T)": 121.6}, {"member": "WOF4(NHMe2) (L = NHMe2, dimethylamine)", "note": "It's within the check.", "ωB97M-V": 119.8, "PBE0-D3(BJ)": 111.7, "r²SCAN-D4": 114.9, "ωB97M(2)": 125.7, "CCSD(T)": 127.3}, {"member": "WOF4(NMe3) (L = NMe3, trimethylamine)", "note": "It's within the check.", "ωB97M-V": 112.7, "PBE0-D3(BJ)": 101.6, "r²SCAN-D4": 105.6, "ωB97M(2)": 120.0, "CCSD(T)": 122.0}, {"member": "WOF4(py) (L = py, pyridine)", "note": "It's within the check.", "ωB97M-V": 113.8, "PBE0-D3(BJ)": 107.6, "r²SCAN-D4": 110.0, "ωB97M(2)": 119.5, "CCSD(T)": 119.9}, {"member": "WOF4(NCMe) (L = NCMe, acetonitrile)", "note": "It's within the check. ", "ωB97M-V": 74.1, "PBE0-D3(BJ)": 70.3, "r²SCAN-D4": 72.4, "ωB97M(2)": 77.6, "CCSD(T)": 77.2}, {"member": "WOF4(OH2) (L = OH2, aqua)", "note": "It's within the check.", "ωB97M-V": 72.4, "PBE0-D3(BJ)": 65.6, "r²SCAN-D4": 70.9, "ωB97M(2)": 73.4, "CCSD(T)": 73.3}, {"member": "WOF4(OMe2) (L = OMe2, dimethyl ether)", "note": "It's within the check.", "ωB97M-V": 88.7, "PBE0-D3(BJ)": 77.2, "r²SCAN-D4": 83.1, "ωB97M(2)": 92.5, "CCSD(T)": 94.0}, {"member": "WOF4(thf) (L = thf, tetrahydrofuran)", "note": "It's within the check.", "ωB97M-V": 100.9, "PBE0-D3(BJ)": 90.5, "r²SCAN-D4": 95.2, "ωB97M(2)": 104.8, "CCSD(T)": 106.4}, {"member": "WOF4(SMe2) (L = SMe2, dimethyl sulfide)", "note": "It's within the check.", "ωB97M-V": 77.5, "PBE0-D3(BJ)": 76.0, "r²SCAN-D4": 77.7, "ωB97M(2)": 82.8, "CCSD(T)": 80.7}], "agreement": {"margin": 4.0, "all methods": {"on_each_member's_sign": {"agree": 14, "disagree": 0}, "on_each_pair's_order": {"agree": 79, "disagree": 1, "too_close_to_tell": 11}}, "PBE0-D3(BJ) against ωB97M-V": {"on_each_member's_sign": {"agree": 14, "disagree": 0}, "on_each_pair's_order": {"agree": 79, "disagree": 1, "too_close_to_tell": 11}, "mean_difference": -4.35, "mean_absolute_difference_as_percent_of_the_mean_size": 6.5, "mean_absolute_difference_in_changes_between_members_as_percent_of_their_mean_size": 17.1}, "r²SCAN-D4 against ωB97M-V": {"on_each_member's_sign": {"agree": 14, "disagree": 0}, "on_each_pair's_order": {"agree": 80, "disagree": 0, "too_close_to_tell": 11}, "mean_difference": -2.5, "mean_absolute_difference_as_percent_of_the_mean_size": 3.5, "mean_absolute_difference_in_changes_between_members_as_percent_of_their_mean_size": 9.0}, "ωB97M(2) against ωB97M-V": {"on_each_member's_sign": {"agree": 14, "disagree": 0}, "on_each_pair's_order": {"agree": 82, "disagree": 0, "too_close_to_tell": 9}, "mean_difference": 4.67, "mean_absolute_difference_as_percent_of_the_mean_size": 5.6, "mean_absolute_difference_in_changes_between_members_as_percent_of_their_mean_size": 5.2}, "CCSD(T) against ωB97M-V": {"on_each_member's_sign": {"agree": 14, "disagree": 0}, "on_each_pair's_order": {"agree": 82, "disagree": 0, "too_close_to_tell": 9}, "mean_difference": 4.34, "mean_absolute_difference_as_percent_of_the_mean_size": 5.2, "mean_absolute_difference_in_changes_between_members_as_percent_of_their_mean_size": 7.6}}}, {"quantity": "the length of the bond that breaks, in Å", "methods_and_checks": ["Relaxed in PBE0-D3(BJ), in the DFT code. On 33 measured gas-phase bond lengths, PBE0-D3(BJ) is off by a mean of 0.009 Å (0.5%), and passes the marks that were set beforehand."], "members": [{"member": "WOF4(CO) (L = CO, carbonyl)", "PBE0-D3(BJ)": 2.705}, {"member": "WOF4(PH3) (L = PH3, phosphine)", "PBE0-D3(BJ)": 2.951}, {"member": "WOF4(PMe3) (L = PMe3, trimethylphosphine)", "PBE0-D3(BJ)": 2.813}, {"member": "WOF4(AsH3) (L = AsH3, arsine)", "PBE0-D3(BJ)": 3.076}, {"member": "WOF4(NH3) (L = NH3, ammine)", "PBE0-D3(BJ)": 2.405}, {"member": "WOF4(NH2Me) (L = NH2Me, methylamine)", "PBE0-D3(BJ)": 2.404}, {"member": "WOF4(NHMe2) (L = NHMe2, dimethylamine)", "PBE0-D3(BJ)": 2.424}, {"member": "WOF4(NMe3) (L = NMe3, trimethylamine)", "PBE0-D3(BJ)": 2.5}, {"member": "WOF4(py) (L = py, pyridine)", "PBE0-D3(BJ)": 2.401}, {"member": "WOF4(NCMe) (L = NCMe, acetonitrile)", "PBE0-D3(BJ)": 2.426}, {"member": "WOF4(OH2) (L = OH2, aqua)", "PBE0-D3(BJ)": 2.393}, {"member": "WOF4(OMe2) (L = OMe2, dimethyl ether)", "PBE0-D3(BJ)": 2.365}, {"member": "WOF4(thf) (L = thf, tetrahydrofuran)", "PBE0-D3(BJ)": 2.311}, {"member": "WOF4(SMe2) (L = SMe2, dimethyl sulfide)", "PBE0-D3(BJ)": 2.841}]}]}